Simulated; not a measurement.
{"formula": "BaInF5", "space_group": "C2/c", "property": "spin–orbit splittings at the band edges", "method": {"name": "r²SCAN with spin–orbit coupling", "program": "dft", "known_error": "In our tests on 11 semiconductors with no atom heavier than tellurium, r²SCAN's split-off energies were typically 5% under the measured ones (in Carrier and Wei, arXiv:cond-mat/0403409), while its gaps are usually too narrow, and its spin splittings have had only one test against measurement (Sakano et al., arXiv:1205.3005)."}, "notes": ["The bands, and so the gap, were made self-consistent with spin–orbit coupling, with no atom moved.", "The crystal has an inversion, which with time reversal keeps every level twofold, so no band's spins are split.", "The remaining notes are on the crystal's structure and ground state.", "The gap of a halide in r²SCAN is typically 25 to 35% too narrow, by our tests."], "caution": "The crystal's structure or ground state is in some doubt; see the notes after the results.", "values": {"r²SCAN_gap_without_the_coupling_eV": 6.0, "r²SCAN_gap_with_the_coupling_eV": 5.99, "valence_top_at": "Γ", "conduction_bottom_at": "Γ", "valence_spin_splitting_meV": 0, "valence_spin_splitting_coefficient_α_eV_Å": 0, "conduction_spin_splitting_meV": 0, "conduction_spin_splitting_coefficient_α_eV_Å": 0}, "structure": {"cell": {"a": 10.047, "b": 7.243, "c": 8.423, "beta": 114.93}, "sites": [["Ba", "4e", 0, 0.4564, 0.25], ["In", "4a", 0, 0, 0], ["F", "4e", 0, 0.0667, 0.25], ["F", "8f", 0.0086, 0.2856, 0.9735], ["F", "8f", 0.2218, 0.0152, 0.613]], "relaxed_in": "r²SCAN", "starting_structure": "a calculated one from the Alexandria database"}, "ground_state": {"method": "r²SCAN", "program": "dft", "energy_above_hull_meV_per_atom": 69, "magnetic_order": "none"}, "notes_on_the_results": {"notes": ["Without the coupling, neither edge is a threefold level that lies clear of the other bands, so no split-off energy is given.", "The remaining notes are on the crystal's structure and ground state.", "Another structure of this formula, one from the Materials Project in space group P2_1/c, lies 48 meV per atom below the crystal."]}, "run_times": {"this_property": ["r²SCAN+SOC single point with band energies (14 atoms, 45 k-points, with a search for the band edges over many further k-points): 17 s on 16 vCPUs (AMD EPYC)."]}}